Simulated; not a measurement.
{"formula": "VO(SO4)·6H2O", "space_group": "P-1", "property": "band gap and magnetic moments under pressure", "method": {"name": "r²SCAN+U+rVV10 (U = 1 eV on V), from cells of slightly less and more volume with the shape and atoms relaxed, at 0 K", "program": "dft", "known_error": "In our tests of r²SCAN on nine mostly stiff crystals without moments, the gap's dE/d ln V was on average 1.0 eV from the measured one and its dE/dP 7 meV per GPa, though a soft crystal's error per GPa can be many times that, and those tests say nothing of a magnet's slopes."}, "notes": ["Its molecules, chains or layers are only weakly bound to one another, so the modulus, and any slope per GPa, is rough.", "The remaining notes are on the crystal's structure and ground state.", "r²SCAN+U+rVV10 can choose the wrong magnetic order, or give one to a crystal that really has none.", "A U can give moments to a compound with one d electron that really has none, as it does the metal SrVO₃, and VO₂, whose ions really pair."], "caution": "Some of these results are doubtful; see the notes after them.", "values": {"gap_slope_with_pressure_meV_per_GPa": -23.4, "gap_slope_with_log_volume_eV": 0.58, "least_direct_gap_slope_with_log_volume_eV": 0.46, "log_moment_slope_with_log_volume": 0.11, "hydrostatic_bulk_modulus_GPa": 24.9}, "structure": {"cell": {"a": 6.136, "b": 7.345, "c": 9.879, "alpha": 93.13, "beta": 102.72, "gamma": 94.18}, "sites": [["V", "2i", 0.0795, 0.2705, 0.2919], ["H", "2i", -0.0098, 0.9535, 0.1476], ["H", "2i", 0.121, 0.4269, 0.6809], ["H", "2i", 0.1413, 0.6311, 0.3854], ["H", "2i", 0.1773, 0.3132, 0.0341], ["H", "2i", 0.1932, 0.5144, 0.0979], ["H", "2i", 0.2601, -0.0027, 0.1868], ["H", "2i", 0.2155, 0.9117, 0.4772], ["H", "2i", 0.2903, 0.7418, 0.9064], ["H", "2i", 0.336, 0.8682, 0.7859], ["H", "2i", 0.3961, 0.8771, 0.3888], ["H", "2i", 0.4913, 0.4379, 0.3169], ["H", "2i", 0.5171, 0.2775, 0.4254], ["S", "2i", 0.4339, 0.2292, 0.8251], ["O", "2i", 0.0302, 0.5277, 0.3443], ["O", "2i", 0.0624, 0.1613, 0.4252], ["O", "2i", 0.1148, 0.0506, 0.1666], ["O", "2i", 0.1308, 0.3896, 0.1052], ["O", "2i", 0.2492, 0.7573, 0.8049], ["O", "2i", 0.2499, 0.1881, 0.8955], ["O", "2i", 0.312, 0.8219, 0.4523], ["O", "2i", 0.3557, 0.7075, 0.073], ["O", "2i", 0.3768, 0.3679, 0.7234], ["O", "2i", 0.4124, 0.3389, 0.3552], ["O", "2i", 0.4733, 0.0566, 0.748]], "relaxed_in": "r²SCAN+U+rVV10 (U = 1 eV on V)", "starting_structure": "a measured one from the Crystallography Open Database"}, "ground_state": {"method": "r²SCAN+U+rVV10", "program": "dft", "energy_above_hull_meV_per_atom": 1, "band_gap_eV": 2.76, "magnetic_order": "ferromagnetic", "kind_of_order_is_decided_in_this_method": false}, "notes_on_the_results": {"notes": ["With 2% less and more volume (steps of 0.02 in ln V), and the shape and atoms relaxed, in the same magnetic order, the pressure changes by +0.56 and −0.44 GPa, which is a bulk modulus of 24.9 GPa. Each 1% of volume changes a by 0.05%, b by 0.35% and c by 0.52%, and the angles too.", "The r²SCAN+U+rVV10 gap changes by −13 meV when squeezed and by +11 meV when stretched, so dE/d ln V is 0.58 eV and dE/dP is −23.4 meV per GPa.", "The least direct gap changes by −10 meV when squeezed and by +8 meV when stretched, so its dE/d ln V is 0.46 eV and its dE/dP is −18.3 meV per GPa.", "The integral of the spin density's size, which is 0.06 μB per atom, changes by −0.24% when squeezed and by +0.19% when stretched, so d ln m/d ln V is 0.11. The net moment doesn't change.", "A slope of under 1 eV in the volume is within the method's error, so even its sign is unsure.", "The remaining notes are on the crystal's structure and ground state.", "Its volume ends 5% smaller than in the measured structure from which it began. The calculation leaves out thermal and zero-point expansion.", "The magnetic order is undecided, since the lowest states are too close to rank with confidence.", "The gap depends on the order: in r²SCAN+U+rVV10 and on the same k-points, another state, with opposed spins and no net moment, has a gap that is 0.06 eV wider."]}, "run_times": {"this_property": ["r²SCAN+U+rVV10 relaxation in a fixed cell, 11 runs (50 atoms, 96 k-points, spin-polarised): from 48 s (1 step) to 3.8 min (7 steps) on 16 vCPUs (Intel Xeon), summing to 30 min.", "r²SCAN+U+rVV10 single point with band energies, 3 runs (50 atoms, 96 k-points, spin-polarised): from 45 s (bands at 30 k-points) to 68 s (bands at 46 k-points) on 16 vCPUs (Intel Xeon), summing to 2.7 min.", "Together these used 8.6 vCPU-hours."]}}